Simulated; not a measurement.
{"formula": "ZnAs2", "space_group": "P4_32_12", "property": "point defect", "of": {"defect": "Ge on As's site", "site": ["As", "8b", 0.1728, 0.6886, 0.4455]}, "method": {"name": "HSE06 supercell at one k-point, with the atoms held where r²SCAN left them after a search in PBEsol, and corrected for its size", "program": "VASP 6.6.1, with our DFT code for the band gap and the permittivities, and pydefect 0.10.1 for the correction"}, "notes": ["Charges from +1 to −1 were calculated, in a supercell of 96 atoms whose images lie 10.8 Å apart. There, at one mean-value k-point, away from Γ, VASP relaxed nine defect structures with PBEsol, and then, with r²SCAN, the best at each charge that the defect held. A relaxation stops, often at its first step in the second functional, once it is predicted to gain under 4 meV more in the first or 8 meV in the second, and that gain is counted. One that runs out of steps may have up to 50 meV left. The size correction (after Kumagai and Oba) uses a static permittivity of 11.2 to 12.0 by axis. Of two sites it is on the one that is lowest at a charge of −1, by 0.07 eV in PBEsol. Its other charges were started only there, and on another site its levels may differ.", "Only the nearest neighbours are listed, so longer bonds may be left out.", "The remaining notes are on the crystal's structure and ground state.", "The gap in r²SCAN is typically 20 to 30% too narrow, by our tests."], "caution": "Some of these results are doubtful; see the notes after them.", "values": {"host_band_gap_eV": 1.73, "stable_charges": [1, 0, -1], "transition_levels": [{"charges": "+1/0", "above_valence_band_eV": 0.1, "below_conduction_band_eV": 1.63}, {"charges": "0/-1", "above_valence_band_eV": 0.52, "below_conduction_band_eV": 1.21}]}, "structure": {"cell": {"a": 5.378, "c": 19.338}, "sites": [["Zn", "8b", 0.14, 0.3498, 0.1983], ["As", "8b", 0.004, 0.9796, 0.8736], ["As", "8b", 0.1728, 0.6886, 0.4455]], "relaxed_in": "r²SCAN", "starting_structure": "a guess, made by putting other elements into another crystal's structure, and relaxing or resizing it with learned potentials"}, "ground_state": {"method": "r²SCAN", "program": "our DFT code", "energy_above_hull_meV_per_atom": 0, "magnetic_order": "none"}, "notes_on_the_results": {"notes": ["VASP then ran HSE06 on three of the defect's structures and on the perfect cell, with the atoms held. Those are the states that were stable in r²SCAN or might become so, and the hybrid hasn't tested any other charge. The valence-band top is the perfect cell's highest level, moved by r²SCAN's step from its k-point to the true top, and the gap of 1.7 eV is HSE06's by our DFT code.", "As the Fermi level rises through the gap, the defect's charge goes from +1 to 0, then −1. (+1/0) lies 0.10 eV above the valence-band top and 1.63 eV below the conduction-band bottom. (0/−1) lies 0.52 eV above the valence-band top and 1.21 eV below the conduction-band bottom.", "Counting from the valence-band top, the study from r²SCAN's energies, in the same gap, has (+1/0) at 0.16 eV; (0/−1) at 0.49 eV. Not all of that study's levels are settled.", "At a charge of −1, it has 2 Zn at 2.39 to 2.42 Å and 2 As at 2.42 to 2.46 Å, where As had 2 As at 2.40 to 2.45 Å and 2 Zn at 2.45 to 2.48 Å. At a charge of 0, with one unpaired electron and 32% of the atoms' spin on one Ge, it has 2 As at 2.43 Å and 2 Zn at 2.45 to 2.49 Å, where As had 2 As at 2.40 to 2.45 Å and 2 Zn at 2.45 to 2.48 Å. At a charge of +1, it has 2 As at 2.43 Å and 2 Zn at 2.46 to 2.60 Å, where As had 2 As at 2.40 to 2.45 Å and 2 Zn at 2.45 to 2.48 Å.", "The level (+1/0) lies so near the valence-band top that the charge +1 may not be stable.", "Another form of this crystal is 4 meV per atom lower, so this one may be unstable to a distortion that this supercell can't hold."], "on_the_method": {"known_error": "Only two deep acceptors' levels were checked, which were 0.06 and 0.13 eV deeper than measured."}}, "run_times": {"this_property": ["Our DFT code, r²SCAN single point (24 atoms, 18 k-points): 18 s on 4 vCPUs (AMD EPYC).", "Our DFT code, HSE06 single point with band energies (24 atoms, 36 k-points, bands at 2 k-points): 3.9 min on 32 vCPUs (AMD EPYC).", "Our DFT code, r²SCAN single point with band energies (24 atoms, 36 k-points, bands at 4 k-points): 36 s on 4 vCPUs (AMD EPYC).", "Our DFT code, r²SCAN DFPT Γ-point phonons, permittivity and Born charges with their ground state (24 atoms, 50 k-points, 144-point k-mesh for the density and further k-points of its own for the field's response): 5.0 min on 16 vCPUs (AMD EPYC).", "pydefect, finite-size charge corrections, 11 runs: 2 to 3 s each on 4 vCPUs (AMD EPYC), summing to 30 s.", "Its runs, timed or not, include those on the perfect crystal, and the semilocal search for the defect's structures."]}}